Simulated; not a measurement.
{"formula": "Bi3InO6", "space_group": "R-3", "property": "point defect", "of": {"defect": "Mg on In's site", "site": ["In", "3a", 0, 0, 0]}, "method": {"name": "HSE06 supercell at one k-point, with the atoms held where r²SCAN left them after a search in PBEsol, and corrected for its size", "program": "VASP 6.6.1, with our DFT code for the band gap and the permittivities, and pydefect 0.10.1 for the correction", "known_error": "Only two deep acceptors' levels were checked, which were 0.06 and 0.13 eV deeper than measured."}, "notes": ["This Mg has no valence electron left to give once the defect's charge is −1, so at +1 the further holes are on the host's atoms. Only the nearest neighbours are listed, so longer bonds may be left out.", "In such a compound of Bi, HSE06's gap may be too wide as well as too narrow, and the levels' depths err with it.", "The remaining notes are on the crystal's structure and ground state.", "With spin–orbit coupling a gap in r²SCAN is usually too narrow, so it needn't be nearer the real one than the gap without."], "caution": "Some of these results are doubtful; see the notes after them.", "values": {"host_band_gap_eV": 3.38, "stable_charges": null, "transition_levels": [{"charges": "+1/-1", "above_valence_band_eV": null, "below_conduction_band_eV": null}]}, "structure": {"cell": {"a": 10.327, "c": 10.749}, "sites": [["Bi", "18f", 0.05, 0.2571, 0.2031], ["In", "3a", 0, 0, 0], ["In", "3b", 0, 0, 0.5], ["O", "18f", 0.0202, 0.1725, 0.8715], ["O", "18f", 0.0562, 0.2017, 0.3936]], "relaxed_in": "r²SCAN", "starting_structure": "a calculated one from the Alexandria database"}, "ground_state": {"method": "r²SCAN", "program": "our DFT code", "energy_above_hull_meV_per_atom": 59, "magnetic_order": "none"}, "notes_on_the_results": {"notes": ["Charges from +1 to −1 were calculated, in a supercell of 60 atoms whose images lie 10.3 Å apart. There, at one mean-value k-point, away from Γ, VASP relaxed ten defect structures with PBEsol, and then, with r²SCAN, the best at each charge that the defect held. A relaxation stops, often at its first step in the second functional, once it is predicted to gain under 4 meV more in the first or 8 meV in the second, and that gain is counted. One that runs out of steps may have up to 50 meV left. The size correction (after Kumagai and Oba) uses a static permittivity of 15 to 28 by axis. Of two sites it is on the one that is lowest at a charge of −1, by 0.26 eV in PBEsol. Its other charges were started only there, and on another site its levels may differ.", "VASP then ran HSE06 on two of the defect's structures and on the perfect cell, with the atoms held. Those are the states that were stable in r²SCAN or might become so, and the hybrid hasn't tested any other charge. The valence-band top is the perfect cell's highest level, moved by r²SCAN's step from its k-point to the true top, and the gap of 3.4 eV is HSE06's by our DFT code. These values leave out spin–orbit coupling, which narrows the ground state's gap by 0.23 eV.", "As the Fermi level rises through the gap, the defect's charge seems to go from +1 to −1. (+1/−1) isn't settled: at a charge of 0, the search for a trapped hole found only one that has at most a quarter of its orbital on any one atom, and whose depth this method can't give. Such a carrier can still be a small polaron that one atom shares with its neighbours. By r²SCAN or r²SCAN+rVV10, with the self-interaction taken out, most that we examined had over two thirds of their orbital on seven atoms. Whatever that state's energy, the charges +1 and −1 cross 0.19 eV above the valence-band top and 3.20 eV below the conduction-band bottom, so the acceptor level is at least that deep. The charge of +1 may not be stable at all, since the state at a charge of 0 may lie lower.", "Counting from the valence-band top, the study from r²SCAN's energies, in the same gap, has (+1/−1) unsettled at 0.12 eV.", "At a charge of −1, it has 6 O at 2.12 Å, where In had 6 O at 2.18 Å. At a charge of +1, it has 6 O at 2.01 to 2.24 Å, where In had 6 O at 2.18 Å, and lies 0.3 Å off the site, and 2 O atoms have moved 0.7 to 0.8 Å off their sites, and two O have formed a bond of 1.52 Å.", "The remaining notes are on the crystal's structure and ground state.", "Without spin–orbit coupling, a wide gap in r²SCAN of an oxide of Bi is typically within about 10% of the measured edge of absorption."]}, "run_times": {"this_property": ["Our DFT code, r²SCAN single point (20 atoms, 54 k-points): 14 s on 4 vCPUs (Intel Xeon Platinum 8488C).", "Our DFT code, HSE06 single point with band energies (20 atoms, 54 k-points, bands at 3 k-points): 2.9 min on 16 vCPUs (AMD EPYC).", "Our DFT code, r²SCAN single point with band energies (20 atoms, 81 k-points, bands at 4 k-points): 11 s on 4 vCPUs (Intel Xeon 6975P-C).", "Our DFT code, r²SCAN DFPT Γ-point phonons, permittivity and Born charges with their ground state (20 atoms, 54 k-points, further k-points of its own for the field's response): 74 s on 16 vCPUs (AMD EPYC).", "pydefect, finite-size charge corrections, 17 runs: 2 to 4 s each on 4 vCPUs, summing to 42 s.", "Its runs, timed or not, include those on the perfect crystal, and the semilocal search for the defect's structures."]}}